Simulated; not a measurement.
{"title": "The resistivity that dilute O adds to Ag", "method": "Plane-wave PAW DFT in our DFT code, at 570 eV with a Fermi–Dirac smearing of 0.1 eV. In a small cell of 64 sites, r²SCAN relaxed each defect from one or more shaken starts with no symmetry, and the lowest end was searched for lower electronic and magnetic states in each functional but LAK, which is run without spin, and only where r²SCAN finds no moment. A moment that gains under 0.01 eV is dropped. That form, and up to two within 0.2 eV of it, were then relaxed with their symmetry held in a large cell of 216 sites at the crystal's own lattice, which chose between them. The resistivity is that of a lone defect in the infinite metal, to all orders in the large cell's self-consistent potential (on 3×3×3 k-points), and is averaged over its equivalent sites and orientations. One at.% is one defect for each 100 of the crystal's atoms. PBEsol, RPBE and LAK take the same structure, scaled to their own volume of the crystal. It's the cold, dilute limit, with no phonons, clusters or Kondo effect, and with no spin–orbit coupling unless that is named.", "our tests": "In our r²SCAN tests on about ten symmetric defects in six good metals, a denser mesh or a smearing of 0.04 eV changed the resistivity by at most 2%, and a cell of half the size by at most 4% (or 5% for one very weak scatterer). On 28 impurities' places, about twice as many fresh starts of the same kinds found nothing lower by more than about 0.01 eV, but other kinds of start often did. The functionals' spread is no bound on the error. Every guest between the sites also had a separate search, which began with it in a host atom's place. That found a lower form for about one in twelve, all in compounds, and their records give that form or tell of it. About half of all the guests between the sites also had a wider search in VASP, which led to a form lower than ours for about 4% of them, so some of the rest probably have one too. Where H, B, C, N, O, F, P, S, Cl or Ar stands for a host atom, it was also searched from farther off that site. That found a lower form or pair at about one site in five, as their records say. Other guests had that search only in a few roomy hosts. About 600 of the searched sites also had a wider search in VASP, which led to a still lower form or pair at about 4% of them, so some of the rest probably have one too.", "lab check": "This method passed its lab check on elemental metals. The main method differed from the measured residual resistivities of 67 solutes and vacancies, in 12 elemental metals, by 30% on average, where our limit for passing is 35%. The 6 vacancies were off by a factor of 1.6 on average (5 too high), and the 12 solutes in cobalt by a factor of 1.6 on average (11 too low). The worst was a magnetic solute, too low by a factor of 4.9 in r²SCAN, but within a quarter in three other functionals. The main method differed from 6 less certain values, among them Ru's only two, by a factor of 2.3 on average. We found no measurement for Rh, Ir or a compound.", "host": {"formula": "Ag", "structure": "fcc", "space group": "Fm-3m (225)", "a, b and c in r²SCAN, Å": [4.105, 4.105, 4.105]}, "defects": [{"defect": "O between the sites", "the added resistivity in the dilute limit, in µΩ·cm per at.%, as a mean over directions": {"r²SCAN": 6.19, "PBEsol": 6.28, "RPBE": 6.19, "LAK": 5.77}, "the methods' range, as % of their mean": 8, "that resistivity from the small cell, in r²SCAN": {"relaxed": 6.12}, "the relaxed defect, in r²SCAN": {"nearest atoms' distances from it, Å (and those of their sites in the perfect crystal)": ["6 Ag at 2.25 (2.05)"], "largest move of a host atom, Å": 0.19, "swelling of the crystal at a fixed number of sites, Å³, from the stress": 14.0, "Bader charge, e": -1.06}, "search": {"starts": 4, "of which ended in this form": 3, "next lowest ends, in r²SCAN": [{"eV higher, in the small cell": 0.41, "nearest atoms": {"Ag": 4}, "shortest distance, Å": 2.1}]}}, {"defect": "O bound to a vacancy on the Ag site", "the added resistivity in the dilute limit, in µΩ·cm per at.%, as a mean over directions": {"r²SCAN": 7.25, "PBEsol": 7.58, "RPBE": 7.26, "LAK": 6.59}, "the methods' range, as % of their mean": 14, "that resistivity from the small cell, in r²SCAN": {"relaxed": 7.26, "with the host's atoms left on their sites": 7.23}, "the relaxed defect, in r²SCAN": {"nearest atoms' distances from it, Å (and those of their sites in the perfect crystal)": ["4 Ag at 2.30 (2.28)"], "largest move of a host atom, Å": 0.05, "distance from the site's middle, Å": 1.05, "swelling of the crystal at a fixed number of sites, Å³, from the stress": -2.8, "Bader charge, e": -0.98}, "search": {"starts": 4, "of which ended in this form": 4}}], "where it sits": {"about": "Each place's energy over the lowest one's, in eV, with any host atom that it replaces returned to the crystal. Vibrations are left out, and this doesn't say how much dissolves.", "between the sites": {"r²SCAN": 0.0, "PBEsol": 0.0, "RPBE": 0.0}, "bound to a vacancy on the Ag site": {"r²SCAN": 0.44, "PBEsol": 0.31, "RPBE": 0.32}}, "series": ["The resistivity of O between the sites in conductors for wiring", "The resistivity of foreign atoms between the sites of Ag", "The resistivity of O in place of an atom in conductors for wiring", "The resistivity of foreign atoms on the Ag site of Ag"], "structures, in r²SCAN": {"crystal": {"primitive vectors, Å": [[0.0, 2.0523, 2.0523], [2.0523, 0.0, 2.0523], [2.0523, 2.0523, 0.0]], "atoms, Å": ["Ag 0 0 0"], "supercell, in primitive vectors": [[6, 0, 0], [0, 6, 0], [0, 0, 6]]}, "O between the sites": {"place in the crystal, Å": [2.052, 2.052, 2.052], "nearest atoms, from there": ["O 0 0 0", "Ag 0 0 -2.247", "Ag 0 -2.247 0", "Ag 2.247 0 0", "Ag -2.247 0 0", "Ag 0 2.247 0", "Ag 0 0 2.247", "Ag -2.063 -2.063 -2.063", "Ag 2.063 2.063 -2.063", "Ag 2.063 -2.063 2.063", "Ag 2.063 2.063 2.063", "Ag -2.063 -2.063 2.063", "Ag -2.063 2.063 -2.063", "Ag -2.063 2.063 2.063", "Ag 2.063 -2.063 -2.063"]}, "O bound to a vacancy on the Ag site": {"place in the crystal, Å": [0.0, 0.0, 0.0], "nearest atoms, from there": ["O 0 1.054 0", "Ag 2.026 -0.011 2.026", "Ag -2.026 -0.011 -2.026", "Ag -2.026 -0.011 2.026", "Ag 2.026 -0.011 -2.026", "Ag -2.027 -2.04 0", "Ag 0 -2.04 2.027", "Ag 0 -2.04 -2.027", "Ag 2.027 -2.04 0", "Ag 2.076 2.05 0", "Ag 0 2.05 -2.076", "Ag 0 2.05 2.076", "Ag -2.076 2.05 0", "Ag 0 -0.009 4.104", "Ag -4.104 -0.009 0", "Ag 4.104 -0.009 0", "Ag 0 -0.009 -4.104", "Ag 0 -4.105 0", "Ag 0 4.153 0", "Ag 2.044 -2.047 4.093", "Ag -4.093 -2.047 -2.044", "Ag -4.093 -2.047 2.044", "Ag -2.044 -2.047 4.093", "Ag 2.044 -2.047 -4.093", "Ag 4.093 -2.047 -2.044", "Ag 4.093 -2.047 2.044", "Ag -2.044 -2.047 -4.093"]}}, "run_times": ["r²SCAN relaxation of the perfect crystal in our DFT code (1 atoms): 7 s on 8 vCPUs (AMD EPYC).", "r²SCAN relaxations from several starts, without symmetry, in our DFT code, 2 runs (64 to 65 atoms): 1,169 to 1,238 s each on 16 vCPUs (Intel Xeon).", "r²SCAN search for lower electronic states in our DFT code, 2 runs (64 to 65 atoms): 926 to 1,010 s each on 16 vCPUs (Intel Xeon 6975P-C, Intel Xeon Platinum 8488C).", "PBEsol stresses of the perfect crystal, for its volume, in our DFT code (1 atoms): 8 s on 8 vCPUs (AMD EPYC).", "PBEsol search for lower electronic states in our DFT code, 2 runs (64 to 65 atoms): 143 to 420 s each on 16 vCPUs (AMD EPYC, Intel Xeon 6975P-C).", "RPBE stresses of the perfect crystal, for its volume, in our DFT code (1 atoms): 8 s on 8 vCPUs (AMD EPYC).", "RPBE search for lower electronic states in our DFT code, 2 runs (64 to 65 atoms): 247 to 364 s each on 16 vCPUs (AMD EPYC, Intel Xeon).", "r²SCAN relaxation in our DFT code, 2 runs (216 to 217 atoms): 310 to 373 s each on 16 vCPUs (AMD EPYC, Intel Xeon).", "r²SCAN residual resistivity in our DFT code, 4 runs (64 to 217 atoms): 65 to 467 s each on 16 vCPUs (Intel Xeon, Intel Xeon 6975P-C).", "PBEsol residual resistivity in our DFT code (217 atoms): 498 s on 16 vCPUs (Intel Xeon).", "RPBE residual resistivity in our DFT code (217 atoms): 256 s on 16 vCPUs (AMD EPYC).", "LAK stresses of the perfect crystal, for its volume, in our DFT code (1 atoms): 7 s on 8 vCPUs (AMD EPYC).", "LAK residual resistivity in our DFT code (217 atoms): 281 s on 16 vCPUs (AMD EPYC).", "r²SCAN single point on the perfect supercell in our DFT code, 2 runs (64 to 216 atoms): 25 to 30 s each on 16 vCPUs (AMD EPYC, Intel Xeon).", "PBEsol single point on the perfect supercell in our DFT code (216 atoms): 34 s on 16 vCPUs (AMD EPYC).", "RPBE single point on the perfect supercell in our DFT code (216 atoms): 40 s on 16 vCPUs (AMD EPYC).", "r²SCAN stresses of the perfect crystal, for its volume, in our DFT code (1 atoms): 6 s on 8 vCPUs (AMD EPYC).", "r²SCAN residual resistivity in our DFT code, in which at least one calculation stopped for want of memory: 674 s on 16 vCPUs (Intel Xeon).", "r²SCAN residual resistivity in our DFT code (216 atoms): 24 s on one H100.", "PBEsol residual resistivity in our DFT code, in which at least one calculation stopped for want of memory: 324 s on 16 vCPUs (Intel Xeon).", "PBEsol residual resistivity in our DFT code (216 atoms): 23 s on one H100.", "RPBE residual resistivity in our DFT code, in which at least one calculation stopped for want of memory: 387 s on 16 vCPUs (Intel Xeon).", "RPBE residual resistivity in our DFT code (216 atoms): 24 s on one H100.", "LAK residual resistivity in our DFT code, in which at least one calculation stopped for want of memory: 707 s on 16 vCPUs (Intel Xeon).", "LAK residual resistivity in our DFT code (216 atoms): 33 s on one H100."]}